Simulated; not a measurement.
{"formula": "PrNiO3", "space_group": "Pnma", "property": "relaxed structure and formation energy", "method": {"name": "r²SCAN+U (U = 2.4 eV on Ni)", "program": "our DFT code", "known_error": "On oxides and halides with a U in our tests, it missed measured formation enthalpies by 0.03 eV per atom and volumes by 1% on average. Its competing phases and elements may have used any of our builds. Put on one zero, their energies agreed within 0.13 meV per atom in nine of ten, but about one magnetic run in fifty ended in another state."}, "notes": ["A learned potential took the relaxation's first steps, and DFT finished it. No distortion of lower symmetry was looked for, except any that an order of spins or orbitals brings, so the crystal may be unstable against one.", "The hull is built from a list of measured and predicted phases of these elements, in the same method. Most of those were relaxed by a learned potential and then loosely by DFT, which in a few left the potential's cell as it was.", "The energies of the metals with a U, and of O₂, F₂ and Cl₂, each have a shift that is fitted to measured formation enthalpies.", "The states at the Fermi level are averaged over about 0.1 eV.", "A label such as O1 counts that element's sites, in the structure's order.", "The formation energy is relative to double hcp Pr, Ni's fitted energy and O₂'s fitted energy.", "Pr is calculated as trivalent, with its 4f electrons held in the core, so their moment and levels are left out. Its PAW file is pslibrary's, regenerated with an added f projector that was set by agreement with VASP.", "Holding 4f in the core leaves false steps in formation energy from one lanthanide to the next. In our tests against measurement, and relative to La₂O₃, the sesquioxides in plain r²SCAN are bound too weakly by 0.4 eV for each Pr, 0.25 for Nd and 0.1 for Sm, and too strongly by up to 0.1 for Tb to Er and 0.2 for Tm. Gd's and Lu's, with 4f in the valence, are 0.15 and 0.2 too weak on that scale. The steps are smaller in alloys. The energy above the hull mostly cancels these steps. A frozen 4f shell overstates the lanthanides' contraction.", "r²SCAN+U can choose the wrong magnetic order, or give one to a crystal that really has none."], "caution": "Some of these results are doubtful; see the notes after them.", "structure": {"cell": {"a": 5.386, "b": 7.661, "c": 5.454}, "sites": [["Pr", "4c", 0.0267, 0.25, 0.494], ["Ni", "4a", 0, 0, 0], ["O", "4c", 0.4946, 0.25, 0.5675], ["O", "8d", 0.2261, 0.537, 0.727]], "relaxed_in": "r²SCAN+U (U = 2.4 eV on Ni)", "before_relaxation": {"source": "a measured one from the Crystallography Open Database", "space_group": "Pnma", "cell": {"a": 5.375, "b": 7.621, "c": 5.415}, "sites": [["Pr", "4c", 0.031, 0.25, 0.4917], ["Ni", "4a", 0, 0, 0], ["O", "4c", 0.4931, 0.25, 0.5652], ["O", "8d", 0.2167, 0.5361, 0.7227]]}}, "values": {"formation_energy_eV_per_atom": -2.415, "energy_above_hull_meV_per_atom": 0, "band_gap_eV": 0.0, "states_at_fermi_level_per_eV_per_atom": 0.12, "unenhanced_sommerfeld_coefficient_mJ_per_K2_per_mol_of_atoms": 0.29, "density_g_per_cm3": 7.31, "volume_Å3_per_atom": 11.25, "magnetic_order_without_4f_moments": "ferromagnetic", "kind_of_order_is_decided_in_this_method": true, "net_moment_without_4f_moments_μB_per_formula_unit": 1.0, "dimensions_of_bonding": 3, "is_polar": false, "nearest_neighbours_Å": {"Ni–O": 1.94, "Pr–O": 2.4}, "neighbours": {"Pr": "9 O at 2.40 to 2.89 Å [3 more O at 3.07 to 3.13 Å]", "Ni": "6 O (2 at 1.94 and 4 at 1.95 Å) [NiO₆ octahedron]", "O1": "2 Ni at 1.95 Å (158° apart) and 3 Pr (1 at 2.40, 1 at 2.55 and 1 at 2.89 Å)", "O2": "2 Ni at 1.94 and 1.95 Å (160° apart) and 3 Pr (1 at 2.44, 1 at 2.56 and 1 at 2.76 Å)"}, "shortest_distances_of_other_pairs_Å": {"Pr–Ni": 3.19, "Pr–Pr": 3.79, "Ni–Ni": 3.83}, "lowest_mixture_of_other_formulas": [{"formula": "Pr2O2(O2)", "space_group": "C2/m", "share_of_atoms": 0.6, "formation_energy_eV_per_atom": -3.126, "structure_is_by_analogy": true}, {"formula": "NiO", "space_group": "Fm-3m", "share_of_atoms": 0.4, "formation_energy_eV_per_atom": -1.234, "structure_is_from": "the Materials Project"}], "energy_above_that_mixture_meV_per_atom": -46}, "measured": ["Measured at an unlisted temperature: a = 5.375 Å, b = 7.621 Å and c = 5.415 Å (Lacorre et al., Journal of Solid State Chemistry, 1991; COD 1000301). The relaxed volume is 1.5% larger. In the measured cell, the relaxed fractional coordinates put every atom within 0.06 Å of its measured place.", "Measured: volume 11.09 Å³/atom (diffraction).", "Measured: volume 11.11 Å³/atom (diffraction)."], "notes_on_the_results": {"notes": ["Through its 9 O, Pr shares faces with 2 Ni, edges with 6 Pr and 6 Ni, and corners with 6 Pr. Through its 6 O, Ni shares faces with 2 Pr, edges with 6 Pr, and corners with 6 Ni (Ni–O–Ni 158 to 160°).", "Another structure of this formula, one from the Materials Project in space group R-3c, is level with the crystal, and has nearly the same volume.", "The relaxed crystal is itself among the listed phases, one from the Materials Project, and the Materials Project or the COD lists a sample in its space group.", "Occupations of the d shells' natural orbitals, out of 1 for each spin, with U = 2.4 eV on Ni: Ni, majority 1.00 × 3, 0.85, 0.84 and minority 1.00 × 3, 0.25, 0.24.", "The electrons with a U may settle in several states, and this is the lowest that a search found in this cell.", "It has no gap, as the valence and conduction bands overlap, by at least 0.58 eV.", "The crystal comes out as a metal with its U, which suits insulators: a U favours moments, and an order of charges or orbitals that would open a gap can be missed."]}, "run_times": {"relaxation_and_ground_state": ["Our DFT code, r²SCAN+U single point, 19 runs (20 atoms): from 13 s (24 k-points, spin-polarised, light settings) to 30 s (36 k-points, spin-polarised) on 4 vCPUs (AMD EPYC), summing to 6.9 min.", "Our DFT code, r²SCAN+U single point, 21 runs (spin-polarised): from 14 s (20 atoms, 108 k-points, light settings) to 2.8 min (40 atoms, 196 k-points) on 16 vCPUs (AMD EPYC), summing to 15 min.", "Our DFT code, r²SCAN+U search for the lowest filling of the orbitals, 3 runs (20 atoms, 18 k-points, spin-polarised, light settings): 20 to 27 s each on 4 vCPUs (AMD EPYC), summing to 71 s.", "Our DFT code, r²SCAN+U relaxation, 4 runs (spin-polarised): from 33 s (20 atoms, 200 k-points, 6 steps) to 2.3 min (20 atoms, 200 k-points, 11 steps) on 16 vCPUs (AMD EPYC), summing to 6.2 min.", "Our DFT code, r²SCAN+U single point (20 atoms, 108 k-points, spin-polarised, light settings): 26 s on 16 vCPUs (AMD EPYC).", "Our DFT code, r²SCAN+U single point with band energies, 4 runs (20 atoms, 392 k-points, spin-polarised): from 26 s (bands at 8 k-points) to 43 s (bands at 172 k-points) on 16 vCPUs (AMD EPYC), summing to 2.1 min.", "Together these used 6.8 vCPU-hours."]}}